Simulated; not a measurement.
{"formula": "La2Rh3CuSn4", "space_group": "P-4m2", "property": "electric field gradients and quadrupole couplings", "method": {"name": "r²SCAN", "program": "dft", "known_error": "In our tests on 74 crystals, 83 quadrupole couplings of various elements lay typically 10% from the measured ones, and within 25% four times in five, though small ones can be far off."}, "notes": ["The gradients are for atoms at rest. Vzz is the tensor's principal value of largest size. A coupling is the size of eQVzz/h, for the isotope's tabulated quadrupole moment Q (Stone, IAEA, INDC(NDS)-0833, 2021). A site's number counts its element's sites in the structure's order.", "Spin–orbit coupling is left out, which can move the gradients at and beside Sn. In our tests it moved some heavy elements' by next to nothing, and Bi's in Bi₂Se₃ by over half."], "caution": "Some of these results are doubtful; see the notes after them.", "structure": {"cell": {"a": 4.593, "c": 10.378}, "sites": [["La", "2g", 0, 0.5, 0.2429], ["Rh", "1a", 0, 0, 0], ["Rh", "2g", 0, 0.5, 0.6271], ["Cu", "1b", 0.5, 0.5, 0], ["Sn", "1c", 0.5, 0.5, 0.5], ["Sn", "1d", 0, 0, 0.5], ["Sn", "2g", 0, 0.5, 0.8755]], "relaxed_in": "r²SCAN", "starting_structure": "a calculated one from the Alexandria database"}, "values": {"sites": {"La": {"Vzz_1e21_V_per_m2": 4.99, "asymmetry": 0.58, "isotope": "139La", "quadrupole_coupling_size_MHz": 24.8, "highest_NQR_line_MHz": 5.14}, "Rh1": {"Vzz_1e21_V_per_m2": 2.58, "asymmetry": 0.0}, "Rh2": {"Vzz_1e21_V_per_m2": 0.87, "asymmetry": 0.25}, "Cu": {"Vzz_1e21_V_per_m2": 1.33, "asymmetry": 0.0, "Vzz_axis": "along c", "isotope": "63Cu", "quadrupole_coupling_size_MHz": 7.07, "highest_NQR_line_MHz": 3.53}, "Sn1": {"Vzz_1e21_V_per_m2": -6.99, "asymmetry": 0.0}, "Sn2": {"Vzz_1e21_V_per_m2": -7.54, "asymmetry": 0.0}, "Sn3": {"Vzz_1e21_V_per_m2": 4.65, "asymmetry": 0.06}}}, "ground_state": {"method": "r²SCAN", "program": "dft", "energy_above_hull_meV_per_atom": 27, "magnetic_order": "none"}, "notes_on_the_results": {"notes": ["By Löwdin's projections, Cu's d orbitals hold 9.74 electrons, and dxy + dx²−y² − (dxz + dyz)/2 − dz² is 0.00, with z along the axis of Vzz. These counts move charge from anions to cations, so they compare only between sites with like neighbours, and to about 0.03 electron. A positive imbalance makes Vzz more positive, but uneven p orbitals, which aren't counted, often outweigh it.", "At La, Rh1, Rh2, Sn1, Sn2 and Sn3, a coarser mesh of k-points may change the gradient by up to a quarter, or by 0.04 × 10²¹ V/m² where it is small."]}, "run_times": {"this_property": ["r²SCAN single point with electric field gradients, 2 runs (10 atoms): 22 s (864 k-points) and 31 s (1,800 k-points) on 16 vCPUs (AMD EPYC).", "r²SCAN single point (10 atoms, 384 k-points): 54 s on 4 vCPUs (AMD EPYC).", "Together these used 18 vCPU-minutes."]}}